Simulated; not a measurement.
{"formula": "La3O3Se", "space_group": "R-3", "property": "Bader charges", "method": {"name": "r²SCAN, with Bader's analysis of the density", "program": "our DFT code", "known_error": "In our tests on over 100 crystals, our DFT code's and VASP's mean charges of an element differed by 0.01 e in the median, and by about 0.3 e at most, in perchlorates, where our DFT code's match a calculation with all the electrons."}, "notes": ["A Bader charge is not an oxidation state: in a salt it's usually smaller, and in an alloy it also counts how the atoms share the space.", "Our own script averages the atoms' charges, and gives any maximum of the density on a bond between two like atoms of a non-metal or metalloid to those atoms."], "caution": "The crystal's structure or ground state is in some doubt; see the notes after the results.", "structure": {"cell": {"a": 7.055, "c": 21.387}, "sites": [["La", "18f", -0.0001, 0.331, 0.4043], ["O", "18f", 0.0001, 0.3335, 0.2915], ["Se", "6c", 0, 0, 0.1667]], "relaxed_in": "r²SCAN", "starting_structure": "a calculated one from the Alexandria database"}, "values": {"mean_charges_e": {"La": 1.91, "O": -1.38, "Se": -1.35}, "mean_basin_volumes_Å3": {"La": 22.7, "O": 15.7, "Se": 33.8}, "electrons_outside_the_atoms_per_formula_unit": 0.23}, "ground_state": {"method": "r²SCAN", "program": "our DFT code", "energy_above_hull_meV_per_atom": 24, "magnetic_order": "none"}, "notes_on_the_results": {"notes": ["The density has maxima away from the nuclei, whose 0.23 electrons per formula unit belong to no atom.", "The basins leave out 3% of the cell, where the density is under 0.001 electrons per bohr³ or belongs to no atom.", "The remaining notes are on the crystal's structure and ground state.", "In r²SCAN, a gap as narrow as this crystal's is often half the real one, or less."]}, "run_times": {"this_property": ["Our DFT code, r²SCAN single point with Bader charges (14 atoms, 162 k-points): 38 s on 4 vCPUs (AMD EPYC)."]}}